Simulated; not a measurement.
{"formula": "BiAm3Sn4O14", "space_group": "R-3m", "property": "Mössbauer parameters", "of": {"nucleus": "119Sn"}, "method": {"name": "r²SCAN", "program": "dft", "known_error": "In our tests its isomer shifts missed 27 measured ones by 0.12 mm/s on average, and its splittings were typically a quarter off, and too large for tin(II)."}, "notes": ["The parameters are for atoms at rest. Velocities are for the γ ray of 23.87 keV. The splitting has the sign of eQVzz, for the excited level's tabulated quadrupole moment Q of −132 mb (Stone, IAEA, INDC(NDS)-0833, 2021). A site's number counts its element's sites in the structure's order.", "The hyperfine field rests on the calculated magnetic order, leaves out its orbital and dipolar parts, and isn't given as a value. At Sb in Pd₂MnSb it was 15% too large (Phys. Rev. C 13, OSTI 7362589).", "The isomer shift is against CaSnO₃ or SnO₂, from the density at the nucleus by a straight line that is fitted to the measured shifts of 27 sites. How well it ranks similar crystals hasn't been tested.", "Spin–orbit coupling is left out, which can move the gradients at and beside Bi, Am and Sn. In our tests it moved some heavy elements' by next to nothing, and Bi's in Bi₂Se₃ by over half.", "The gradients are those of the magnetic state, whose order, uneven filling of the orbitals or slight distortion can give a site a gradient or an asymmetry that the structure's symmetry forbids.", "The remaining notes are on the crystal's structure and ground state.", "Nearly all the compounds of Am from which the hull is built are copies of like elements' compounds, so a missing competing phase is likelier than usual.", "A partly filled 5f shell has several states in r²SCAN, and a calculation can end in one that is up to 0.1 eV per atom above the lowest, with another gap and another ranking of the magnetic orders. In our tests against measurement, r²SCAN bound trivalent americium too weakly, by about 0.8 eV for each Am atom, and tetravalent by 0.4. So it can make americium divalent where it really isn't.", "The ground state's moments on americium are the spins alone, without the orbital moments that spin–orbit coupling brings. In trivalent americium, the usual kind, the orbital moment cancels the spin, so americium may really have no moment.", "r²SCAN puts the filled 5f levels of americium too high and the empty ones too low, so the real gap may be much wider than r²SCAN's, as it was by 1.5 to 2 eV in our tests of three dioxides.", "r²SCAN can choose the wrong magnetic order, or give one to a crystal that really has none."], "caution": "The crystal's structure or ground state is in some doubt; see the notes after the results.", "values": {"sites": {"Sn1": {"isomer_shift_mm_per_s": 0.15, "quadrupole_splitting_mm_per_s": -0.62, "Vzz_1e21_V_per_m2": 7.51, "asymmetry": 0, "Vzz_axis": "along c", "contact_hyperfine_field_T": null}, "Sn2": {"isomer_shift_mm_per_s": 0.13, "quadrupole_splitting_mm_per_s": -0.59, "Vzz_1e21_V_per_m2": 7.14, "asymmetry": 0.05, "Vzz_axis": "at 60° to its shortest bond (to O)", "contact_hyperfine_field_T": null}}, "mean_isomer_shift_mm_per_s": 0.14}, "structure": {"cell": {"a": 7.49, "c": 18.314}, "sites": [["Bi", "3a", 0, 0, 0], ["Am", "9d", 0.5, 0, 0.5], ["Sn", "3b", 0, 0, 0.5], ["Sn", "9e", 0.5, 0, 0], ["O", "6c", 0, 0, 0.1263], ["O", "18h", 0.1379, 0.8621, 0.6943], ["O", "18h", 0.1389, 0.8611, 0.4445]], "relaxed_in": "r²SCAN", "starting_structure": "a guess, made by putting other elements into another crystal's structure, with its cell estimated from like compounds, by learned potentials and a fit to DFT's volumes"}, "ground_state": {"method": "r²SCAN", "program": "dft", "energy_above_hull_meV_per_atom": 6, "magnetic_order": "ferromagnetic", "kind_of_order_is_decided_in_this_method": false}, "notes_on_the_results": {"notes": ["At Sn1 the calculation gives a contact hyperfine field of +14.6 T, counted as positive along the crystal's net spin moment.", "At Sn2 the calculation gives a contact hyperfine field of +10.6 T, counted as positive along the crystal's net spin moment.", "By Löwdin's projections, Sn1's valence shell holds 0.81 s and 1.46 p electrons, of which the p orbital along the axis of Vzz holds 0.47 electrons, and the two across it 0.49 each on average; Sn2's valence shell holds 0.81 s and 1.46 p electrons, of which the p orbital along the axis of Vzz holds 0.47 electrons, and the two across it 0.50 each on average. These counts move charge from anions to cations, so they compare only between sites with like neighbours, and to about 0.03 electron. In our tests an imbalance of under 0.2 electron followed the gradient poorly. In a few test crystals an s electron was worth about +3.6 mm/s of shift, and a p electron −0.4.", "The remaining notes are on the crystal's structure and ground state.", "The magnetic order is undecided, since the lowest states are too close to rank with confidence.", "The gap depends on the order: in r²SCAN and on the same k-points, another state, with opposed spins and no net moment, has a gap that is 0.12 eV wider."]}, "run_times": {"this_property": ["r²SCAN single point with electric field gradients (22 atoms, 128 k-points, spin-polarised): 43 s on 16 vCPUs (Intel Xeon).", "r²SCAN single point (22 atoms, 128 k-points, spin-polarised): 35 s on 16 vCPUs (Intel Xeon).", "Together these used 21 vCPU-minutes."]}}